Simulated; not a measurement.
{"material": "P4/mmm MnPd(110) on P4/mmm TaRu(110)", "family": "joints between two conductors", "design": {"substrate": "TaRu", "film": "MnPd", "fit": 1}, "method": "One abrupt interface between two stoichiometric slabs in vacuum, at 0 K, with the film strained to the substrate. Indices are on the axes of each space group's standard setting. Each crystal was relaxed beforehand in r²SCAN+rVV10 in VASP. The learned potential PET-MAD ranked its faces and endings, and with D3 chose the arrangement, and but for magnetic metals and some other magnets set the film's thinning and inner displacements and each slab's far face, which DFT holds as they are. r²SCAN+rVV10 in our DFT code (PAW, 480 eV, dipole correction) relaxed up to 6 Å on each side of the interface, and the same atoms of each slab alone, for up to three pairs of endings. The values are those of the pair with the highest work of separation less the cost of its two cuts, which is the potential's less what the bare slabs gain in DFT.", "check_against_measurements": {"summary": "The works were compared with published values for 30 pairs. The 6 pairs of solid elements, whose values rest on estimated surface energies, were 0.27 J/m² off (root mean square), but the 24 of a metal on a carbide, nitride or boride, mostly measured as liquid drops and then raised by 28% (the median by which the solid metals' calculated surface energies exceed their liquids' measured surface tensions), were 1.3 J/m² too high on average, and their differences hardly beat predicting none (1.15 against 1.26 J/m²). The work functions of 41 faces, nearly all of elements, were 0.31 eV off, and 0.11 eV too low on average. Works between other compounds, and the distance, are unchecked. About a fifth of the library was added after this comparison: most of its magnets, ordered alloys and semimetals, every crystal of over 24 atoms, and those with Pr, Nd or a noble gas.", "properties": {"work of separation": {"bar": "missed, with an error in a change of 1.18 J/m², against a bar of 0.45 and 1.44 for predicting no change", "least_change_taken_as_resolved": "1.45 J/m²"}, "contact potential": {"bar": "missed, with an error in a change of 0.41 eV, against a bar of 0.30 and 0.82 for predicting no change", "least_change_taken_as_resolved": "0.45 eV"}}}, "warnings": ["r²SCAN often makes a magnetic metal's moments too large, as it may MnPd's.", "Nothing tests how far the two crystals would react in time, or whether this interface could be grown. Other faces, endings or oxygen contents can give very different values."], "substrate": {"formula": "TaRu", "space_group": "P4/mmm", "lattice_lengths_A": [3.042, 3.042, 3.378], "face": "(110)", "cells_in_the_ending": 1, "outer_planes_before_relaxing": "TaRu, TaRu at 2.2 Å", "on_the_relaxed_bare_face": "each element's outermost atom lies at a depth of 0.0 Å for Ta and 0.2 Å for Ru", "bare_work_function_eV": 4.69}, "film": {"formula": "MnPd", "space_group": "P4/mmm", "lattice_lengths_A": [2.842, 2.842, 3.6], "face": "(110)", "cells_in_the_ending": 1, "outer_planes_before_relaxing": "MnPd, MnPd at 2.0 Å", "on_the_relaxed_bare_face": "each element's outermost atom lies at a depth of 0.0 Å for Mn and 0.1 Å for Pd", "note": "The lattice lengths are the unstrained crystal's, and the bare levels the strained film's.", "bare_work_function_eV": 4.19}, "fit": "4 cells of MnPd(110) on 4 of TaRu(110), with [1-12] along [1-12], in 58.1 Å² and 96 atoms; the film is strained by +4.6% and −4.0% in the plane and −0.4% along its normal", "values": {"work_of_separation_J_per_m2": 3.88, "shortest_distance_across_A": 2.57, "contact_potential_eV": -0.5}, "standard_errors": {}, "definitions": {"work_of_separation_J_per_m2": "The energy to part the interface into two relaxed slabs, with the film still strained.", "shortest_distance_across_A": "The shortest distance between an atom of the substrate and one of the film.", "contact_potential_eV": "The film's work function less the substrate's, on the bare faces that join."}, "search": ["the learned potential PET-MAD, with D3's dispersion, relaxed 32 placings, and has a work of separation of 5.04 J/m² for this one", "TaRu ends, before relaxing and in one cell of its face, in TaRu, TaRu at 2.2 Å", "MnPd ends, before relaxing and in one cell of its face, in MnPd, MnPd at 2.0 Å", "MnPd's (110) is (100) on the fcc-like axes that are often used for it", "the potential has no spin, and was given V in place of Mn", "in the search, magnetic MnPd kept its bulk's structure throughout"], "other_endings": [], "bonding": "shortest distance across 2.57 Å (Mn–Ru, the film's atom first); contacts within 1.17 times their covalent radii and 0.7 Å of both atoms' shortest: Mn–Ru 12.0 per nm² at 2.57–3.32 Å, Pd–Ta 8.6 per nm² at 2.57–3.09 Å, Pd–Ru 8.6 per nm² at 2.66–3.16 Å, Mn–Ta 8.6 per nm² at 2.68–3.07 Å", "magnetism": ["bulk MnPd is antiferromagnetic, with 4.1 µB on Mn, which came lowest from 6 collinear starts in VASP's r²SCAN before it was relaxed, by 89 meV for each magnetic atom; longer and non-collinear orders weren't tried, and the real crystal's may differ", "in our DFT code's spheres, which differ from VASP's, its magnetic atoms nearest the interface have 3.9 to 4.0 µB on Mn, against 4.3 µB on Mn at the bare face; inside the slab they have 4.0 µB on Mn", "MnPd's cells are counted as magnetic ones, and its slab's moments needn't cancel", "with spins started as in the bulk, the joined cell has −1.8 µB, and its parts 0.0"], "moments_of_the_structures_atoms_bohr_magnetons": [-0.0, -0.0, -0.0, 0.04, -0.01, 0.01, 0.02, -0.01, -0.02, -0.01, -0.09, 0.26, -0.0, 0.0, -0.0, -0.18, -0.01, 0.0, -0.0, -0.0, 0.01, -0.03, -0.07, 0.08, -0.0, 0.0, 0.0, 0.18, 0.0, -0.01, -0.0, -0.01, -0.01, -0.0, -0.08, 0.02, 0.0, -0.0, -0.01, -0.04, 0.01, 0.01, -0.0, 0.01, 0.0, 0.01, -0.19, 0.02, -0.08, -4.25, 4.05, -0.01, -0.01, -4.04, 4.05, 0.0, 0.04, -4.03, 3.96, 0.12, -0.08, -4.25, 4.05, -0.01, -0.01, -4.04, 4.03, 0.02, -0.02, -4.0, 3.95, 0.08, -0.08, -4.25, 4.05, -0.01, -0.01, -4.04, 4.05, 0.02, -0.02, -4.03, 4.01, 0.1, -0.08, -4.25, 4.05, -0.01, -0.01, -4.04, 4.03, 0.01, 0.02, -4.03, 3.94, 0.06], "structure": {"cell_A": [[6.756, 4.302, 0.0], [-6.756, 4.302, 0.0], [0.0, 0.0, 38.4]], "symbols": "Ta Ru Ta Ru Ta Ru Ta Ru Ta Ru Ta Ru Ta Ru Ta Ru Ta Ru Ta Ru Ta Ru Ta Ru Ta Ru Ta Ru Ta Ru Ta Ru Ta Ru Ta Ru Ta Ru Ta Ru Ta Ru Ta Ru Ta Ru Ta Ru Pd Mn Mn Pd Pd Mn Mn Pd Pd Mn Mn Pd Pd Mn Mn Pd Pd Mn Mn Pd Pd Mn Mn Pd Pd Mn Mn Pd Pd Mn Mn Pd Pd Mn Mn Pd Pd Mn Mn Pd Pd Mn Mn Pd Pd Mn Mn Pd", "substrate_atoms": 48, "positions_from_the_learned_potential_A": [[-3.37, 6.45, 7.64], [5.08, 4.3, 7.84], [-3.38, 4.3, 9.8], [-1.7, 6.45, 9.92], [-3.38, 6.45, 12.03], [-1.69, 4.3, 12.03], [-3.38, 4.17, 14.22], [-1.8, 6.46, 14.17], [3.38, 2.28, 16.47], [-1.76, 4.3, 16.34], [-3.44, 3.94, 18.57], [-1.79, 6.47, 18.52], [0.01, 2.15, 7.64], [1.7, 4.3, 7.84], [-0.0, 8.6, 9.8], [1.68, 2.15, 9.92], [0.0, 2.15, 12.03], [-5.07, 4.3, 12.03], [-6.73, 4.3, 14.15], [1.77, 2.16, 14.18], [0.13, 2.19, 16.37], [-5.0, 4.3, 16.29], [0.01, 0.01, 18.53], [1.85, 2.13, 18.49], [0.01, 6.45, 7.64], [-5.06, 4.3, 7.84], [-0.0, 4.3, 9.8], [1.68, 6.45, 9.92], [0.0, 6.45, 12.03], [1.69, 4.3, 12.03], [-0.02, 4.3, 14.15], [1.54, 6.45, 14.17], [-0.15, 6.43, 16.32], [1.51, 4.34, 16.29], [0.02, 4.32, 18.6], [1.36, 6.5, 18.3], [-3.37, 2.15, 7.64], [-1.68, 4.3, 7.84], [3.38, 4.3, 9.8], [-1.7, 2.15, 9.92], [3.38, 6.45, 12.03], [5.07, 4.3, 12.03], [3.39, 4.43, 14.26], [-1.52, 2.15, 14.19], [3.39, 6.31, 16.41], [5.29, 4.33, 16.3], [3.38, 4.67, 18.61], [-1.4, 2.17, 18.44], [0.45, 7.23, 30.76], [-0.4, 1.31, 30.76], [-5.47, 4.54, 28.76], [5.51, 4.0, 28.76], [0.45, 7.23, 26.76], [-0.4, 1.31, 26.76], [-5.47, 4.54, 24.75], [5.51, 4.0, 24.75], [0.45, 7.23, 22.75], [-0.4, 1.31, 22.75], [-5.47, 4.54, 20.75], [5.51, 4.0, 20.75], [3.82, 5.08, 30.76], [-3.78, 3.46, 30.76], [-2.09, 2.39, 28.76], [2.13, 6.15, 28.76], [3.82, 5.08, 26.76], [-3.78, 3.46, 26.76], [-2.09, 2.39, 24.75], [2.13, 6.15, 24.75], [3.82, 5.08, 22.75], [-3.78, 3.46, 22.75], [-2.09, 2.39, 20.75], [2.13, 6.15, 20.75], [-1.24, 4.0, 30.76], [-2.09, 6.69, 30.76], [-0.4, 5.61, 28.76], [-2.93, 5.08, 28.76], [-1.24, 4.0, 26.76], [-2.09, 6.69, 26.76], [-0.4, 5.61, 24.75], [-2.93, 5.08, 24.75], [-1.24, 4.0, 22.75], [-2.09, 6.69, 22.75], [-0.4, 5.61, 20.75], [-2.93, 5.08, 20.75], [2.13, 1.85, 30.76], [1.29, 4.54, 30.76], [2.98, 3.46, 28.76], [0.45, 2.92, 28.76], [2.13, 1.85, 26.76], [1.29, 4.54, 26.76], [2.98, 3.46, 24.75], [0.45, 2.92, 24.75], [2.13, 1.85, 22.75], [1.29, 4.54, 22.75], [2.98, 3.46, 20.75], [0.45, 2.92, 20.75]], "relaxed_positions_A": [[-3.37, 6.45, 7.64], [5.08, 4.3, 7.84], [-3.38, 4.3, 9.8], [-1.7, 6.45, 9.92], [-3.38, 6.45, 12.03], [-1.69, 4.3, 12.03], [-3.38, 4.16, 14.23], [-1.77, 6.46, 14.17], [3.38, 2.31, 16.4], [-1.75, 4.33, 16.35], [-3.42, 4.07, 18.52], [-1.79, 6.52, 18.47], [0.01, 2.15, 7.64], [1.7, 4.3, 7.84], [-0.0, 8.6, 9.8], [1.68, 2.15, 9.92], [0.0, 2.15, 12.03], [-5.07, 4.3, 12.03], [-6.72, 4.32, 14.17], [1.78, 2.16, 14.18], [0.13, 2.18, 16.39], [-5.03, 4.31, 16.32], [-0.03, 0.0, 18.57], [1.78, 2.11, 18.46], [0.01, 6.45, 7.64], [-5.06, 4.3, 7.84], [-0.0, 4.3, 9.8], [1.68, 6.45, 9.92], [0.0, 6.45, 12.03], [1.69, 4.3, 12.03], [-0.03, 4.3, 14.18], [1.46, 6.45, 14.18], [-0.15, 6.45, 16.38], [1.45, 4.35, 16.38], [-0.04, 4.28, 18.69], [1.39, 6.52, 18.38], [-3.37, 2.15, 7.64], [-1.68, 4.3, 7.84], [3.38, 4.3, 9.8], [-1.7, 2.15, 9.92], [3.38, 6.45, 12.03], [5.07, 4.3, 12.03], [3.37, 4.46, 14.27], [-1.48, 2.16, 14.18], [3.34, 6.34, 16.35], [5.32, 4.36, 16.31], [3.37, 4.62, 18.51], [-1.46, 2.17, 18.35], [0.46, 7.25, 30.85], [-0.39, 1.33, 30.85], [-5.46, 4.56, 28.85], [5.52, 4.02, 28.85], [0.46, 7.25, 26.85], [-0.39, 1.33, 26.85], [-5.45, 4.56, 24.87], [5.52, 4.02, 24.87], [0.48, 7.31, 22.87], [-0.41, 1.32, 22.84], [-5.32, 4.47, 20.81], [5.42, 4.21, 20.79], [3.83, 5.1, 30.85], [-3.77, 3.48, 30.85], [-2.08, 2.41, 28.85], [2.15, 6.17, 28.85], [3.83, 5.1, 26.85], [-3.77, 3.48, 26.85], [-2.07, 2.42, 24.83], [2.14, 6.18, 24.84], [3.82, 5.08, 22.89], [-3.74, 3.44, 22.78], [-2.14, 2.49, 20.81], [2.26, 5.89, 20.81], [-1.23, 4.02, 30.85], [-2.08, 6.71, 30.85], [-0.39, 5.63, 28.85], [-2.92, 5.1, 28.85], [-1.23, 4.02, 26.85], [-2.08, 6.71, 26.85], [-0.38, 5.63, 24.83], [-2.91, 5.09, 24.83], [-1.21, 4.06, 22.83], [-2.07, 6.77, 22.83], [-0.34, 6.02, 20.79], [-2.78, 5.11, 20.83], [2.15, 1.87, 30.85], [1.3, 4.56, 30.85], [2.99, 3.48, 28.85], [0.46, 2.94, 28.85], [2.15, 1.87, 26.85], [1.3, 4.56, 26.85], [2.99, 3.47, 24.83], [0.46, 2.94, 24.83], [2.16, 1.79, 22.86], [1.3, 4.5, 22.79], [2.95, 3.26, 20.79], [0.41, 2.82, 20.82]], "largest_force_eV_per_A": 0.181}, "run_times": ["structure search with the learned potential PET-MAD and D3 (96 atoms): 182 s on 16 vCPUs (AMD EPYC).", "r²SCAN+rVV10 relaxation of a slab in our DFT code (96 atoms): 3,373 s on 16 vCPUs (AMD EPYC).", "r²SCAN+rVV10 single point of a slab in our DFT code (96 atoms): 3,061 s on 60 vCPUs (Intel Xeon).", "r²SCAN+rVV10 relaxation of a slab in our DFT code, 2 runs (48 atoms): 41 to 51 s each on 16 vCPUs (AMD EPYC).", "r²SCAN+rVV10 single point of a slab in our DFT code, 2 runs (48 atoms): 66 to 68 s each on 16 vCPUs (AMD EPYC)."]}